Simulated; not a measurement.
{"formula": "MgZn3Se4", "space_group": "P-43m", "property": "core-level shift in X-ray photoemission", "of": {"line": "Se 3d", "reference": "2H-NbSe₂, in space group 194"}, "method": {"name": "r²SCAN without spin–orbit coupling, with a core electron taken out of one atom in a supercell of 32 atoms, and the valence electrons relaxed (ΔSCF). Our own script subtracts the reference crystal's result", "program": "VASP 6.6.1, with our DFT code and pydefect 0.10.1 for a charged supercell's images", "known_error": "In our tests on 31 lines of mostly covalent crystals with a gap and no oxygen or halogen, it missed the measured shifts by 0.3 eV on average, usually too high, and by about 0.9 in diamond, AlN and ZnS, while in ionic oxides most shifts were about 1 eV too high."}, "notes": ["The hole leaves the supercell charged. The screening part includes a correction of +0.40 eV for its periodic images, with the electrons' permittivity of 5.8 that our DFT code gives in r²SCAN.", "Counted from the valence band's top, as the known error's measurements of such crystals are too, a shift tells as much of that top as of the atom's charge. Counted from the Fermi level, as most spectra are, the line would lie higher by up to that top's real distance from the conduction band. The top is r²SCAN's, whose error differs between kinds of state, so a small shift between two crystals with unlike tops may be the functional's.", "A positive shift is a higher binding energy than the reference's. The initial-state part is from the level's depth in the ground state, and the screening part is positive where the hole is screened less well than in the reference. Satellites, vibrations and surfaces are left out.", "The level's depth is from the crystal's own cell, and the screening part from two runs of the supercell with the same settings, with the hole and without. There the hole's atom is a species of its own, and the others may have softer PAW files.", "The reference was calculated at its measured structure.", "The remaining notes are on the crystal's structure and ground state.", "The gap in r²SCAN is typically 20 to 30% too narrow, by our tests."], "structure": {"cell": {"a": 5.738}, "sites": [["Mg", "1a", 0, 0, 0], ["Zn", "3c", 0, 0.5, 0.5], ["Se", "4e", 0.2562, 0.2562, 0.2562]], "relaxed_in": "r²SCAN", "starting_structure": "an ordered model of a disordered alloy, made by putting other elements into a structure from the Materials Project or the Crystallography Open Database and relaxing it with the learned potential PET-OMat"}, "values": {"binding_energy_from_the_valence_band_top_eV": 53.18, "binding_energy_shift_eV": 0.08, "initial_state_part_eV": -0.82, "screening_part_eV": 0.89, "counted_from": "the valence band's top", "reference_counted_from": "the Fermi level"}, "ground_state": {"method": "r²SCAN", "program": "our DFT code", "energy_above_hull_meV_per_atom": 14, "magnetic_order": "none"}, "run_times": {"this_property": ["Our DFT code, r²SCAN DFPT permittivity and Born charges with their ground state (8 atoms, 5×5×5 k-mesh, 5×5×5 k-mesh for the density and further k-points of its own for the field's response): 28 s on 4 vCPUs (AMD EPYC).", "pydefect, image-charge correction: 2 s on 4 vCPUs (AMD EPYC).", "Its runs, timed or not, include those on its reference."]}}